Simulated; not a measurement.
{"step": "H2O2* → OOH* + H*", "covered_by": "(Cp)*, 3 in the cell, or 1.9 a nm²", "abbreviations": {"Cp": "cyclopentadienyl, C5H5"}, "face": "Ir(111)", "about": "Part of a network of reactions for the thermal atomic layer deposition of Ir on itself. The slab was cut from the crystal at rev-vdW-DF2's lattice (a = 3.859 Å), and is 11.1 Å thick, with its lowest 67% of atoms held. In rev-vdW-DF2's tests of this slab with Cl, CO and an adatom, a finer k-mesh than the energies' moved an energy of adsorption by up to 0.02 eV (1.0%), a wider cell (where the site was the same) by 0.05 eV (2.3%), and more held layers by 0.06 eV (2.9%), where the percentages are of those energies' mean size.", "method": "Plane-wave PAW DFT in our DFT code. rev-vdW-DF2 made the structures and vibrations, from starts that learned potentials proposed, and r²SCAN+rVV10, optB88-vdW and RPBE are single points on those structures. optB88-vdW is close kin to rev-vdW-DF2, so their agreement shows little. RPBE has no dispersion, so it binds large fragments too weakly, to the slab and to each other. A star marks what is adsorbed. Energies are electronic, with no zero-point energy unless they say so. PET-MAD ran with D3 dispersion. The slab is Ir150, with its lowest 100 atoms held, in a cell of 1.61 nm² by 27.5 Å, with a dipole correction. Its k-mesh is 2×2 shifted for structures and 3×3 shifted for energies, which are extrapolated from a Gaussian smearing of 0.2 eV. Each energy had a search for lower electronic states. rev-vdW-DF2's also tested for a magnet, and the other methods have spin only where it found one. In a bond or a structure the slab's atoms are marked (s) and the layer's (l), and z is from the slab's highest atom under the layer alone. Atoms count as bonded within 1.22 times the sum of their covalent radii plus 0.1 Å, and hollows of different stacking aren't told apart. Wavenumbers are with the slab held still, so by the reduced mass the stretch of a bond to one of its atoms is too low, by up to about half where that atom is much the lighter. The layer is held still too, so the stretch of a heavy atom's bond to one of its light atoms can be several times too low. The layer's copies are spectators, and whatever the equation names is added to them. Every structure has that same count, which stay whole on the slab but are arranged anew, and its energy is taken against the layer alone, as its own search arranged it, which needn't be the lowest way. What is added can squeeze the spectators into the rest of a small cell, which can cost more than on a wide face at this coverage. Only a metal atom that is added, bare or in a complex, may bond to spectators, and not if one of its ligands is their like. Any other bond to one counts as another species, and so as another step. Whether such a layer would form, or last at a process's temperature, isn't tested here. Each reactant and product is at its lowest found, in a cell of its own with the whole layer.", "the_layer_alone_in_rev-vdW-DF2": {"copies_by_their_bonds": {"C to 1 Ir (×5)": 3}}, "search": "The learned potential PET-MAD began 18 scans and 40 guesses with the bonds half made, tried tops in 64 further arrangements of the spectators, and refined the lowest. DFT tried 3 of its lowest paths, and a lower one may exist. Moves between sites, of the spectators too, are taken to be faster than the step.", "known_errors": ["Against 15 barriers of small molecules on Ru, Rh, Ir and NiAl, derived from measurements (three are those of functionals that match molecular beams, one of them RPBE), the mean absolute error was 0.41 eV (46% of the mean size) in rev-vdW-DF2, 0.50 (55%) in r²SCAN+rVV10, 0.35 (39%) in optB88-vdW and 0.16 (18%) in RPBE. On average rev-vdW-DF2 put the 7 from the gas 0.56 eV (77%) too low, the 5 splittings on the surface 0.29 eV (31%) too low and the 3 recombinations 0.28 eV (22%) too high. In rev-vdW-DF2, 29 differences between them of over 0.2 eV (0.87 on average) were 58% off, and 86% had the right sign. So rev-vdW-DF2 missed our pass mark (0.2 eV and 25%, with differences under 50% off and 85% right in sign). RPBE met it. Trends between faces are barely tested. No measured case had a halogen, a precursor or a large ligand, or was on Mo or a silicide.", "That check is of clean faces. Among spectators only two values were checked, water's binding among O on Ru and CO's barrier to burning among O on Rh (with 0.44 of a layer, against the measured 0.5), and the mean absolute error was 0.18 eV (20% of the mean size) in rev-vdW-DF2, 0.33 (37%) in r²SCAN+rVV10, 0.18 (21%) in optB88-vdW and 0.27 (30%) in RPBE. These are too few for a pass.", "A lower arrangement may exist. A fragment that is no step's reactant has seldom had such a start.", "Of 161 random states and tops on covered faces, a search twice as long from another seed found one lower by over 0.1 eV for 29 (18%), by 1.12 eV at most, and only a higher one for 25. It found one for 1 of the 2 that had none.", "In 14 random cases with no spin in the narrower cells, VASP's r²SCAN+rVV10 gave the saddles' heights over their two ends within 0.008 eV of this program's on average (1.0% of their mean size), and 0.04 eV at worst."], "outcome": "The top is a saddle that was converged on DFT's forces, with a negative curvature along its mode. DFT relaxations from its two sides gave the structures before and after it. Those could stop at 0.05 eV/Å, so either may be a shelf and no true minimum.", "top_above_the_reactants_eV": {"covered": {"rev-vdW-DF2": 0.39, "r²SCAN+rVV10": 0.47, "optB88-vdW": 0.4}, "clean": {"rev-vdW-DF2": 0.55, "r²SCAN+rVV10": 0.63, "optB88-vdW": 0.58, "RPBE": 0.63}}, "top_above_the_free_molecule_eV": {"covered": {"rev-vdW-DF2": -0.29, "r²SCAN+rVV10": -0.4, "optB88-vdW": -0.29, "RPBE": 0.47, "range": "0.87 eV, 240% of their mean size (0.11 eV without RPBE)", "signs": "differ, but only by RPBE's"}, "clean": {"rev-vdW-DF2": -0.11, "r²SCAN+rVV10": -0.22, "optB88-vdW": -0.09, "RPBE": 0.55}}, "top_above_the_products_eV": {"covered": {"rev-vdW-DF2": 0.73, "r²SCAN+rVV10": 0.84, "optB88-vdW": 0.77, "RPBE": 0.62, "range": "0.22 eV, 30% of their mean size (0.11 eV without RPBE)"}}, "reaction_energy_eV": {"covered": {"rev-vdW-DF2": -0.33, "r²SCAN+rVV10": -0.38, "signs": "agree"}}, "rise_of_the_top_from_the_clean_face_eV": {"rev-vdW-DF2": -0.18, "r²SCAN+rVV10": -0.18, "optB88-vdW": -0.21, "RPBE": -0.08, "range": "0.13 eV, 80% of their mean size (0.03 eV without RPBE)", "signs": "agree"}, "rates": {"about": "By transition-state theory, at kT/h over the highest in free energy of the top and the two sides, with no tunnelling, diffusion or count of equivalent paths. Where two fragments meet, a constant is per site, and is to be multiplied by both coverages. The adsorbate's atoms vibrate harmonically on a rigid slab, with imaginary modes and those under 50 cm⁻¹ raised to that, which understates the entropy of what is loosely bound. They leave out the layer's own vibrations and the entropy of its arrangements.", "°C": [200, 300, 400], "forward": {"rev-vdW-DF2_zero_point_change_to_the_top_eV": -0.18, "rev-vdW-DF2_prefactor_over_the_top_at_300_°C_per_s": "1.5e+12", "log10_rate_constant_per_s": {"rev-vdW-DF2": [9.8, 10.3, 10.6], "r²SCAN+rVV10": [9.1, 9.7, 10.1], "optB88-vdW": [9.8, 10.2, 10.6], "RPBE": [10.1, 10.5, 10.8], "range": [1.0, 0.8, 0.7], "range_without_RPBE": [0.7, 0.6, 0.5]}}, "backward": {"rev-vdW-DF2_zero_point_change_to_the_top_eV": -0.07, "rev-vdW-DF2_prefactor_over_the_top_at_300_°C_per_s": "4.9e+12", "log10_rate_constant_per_s": {"rev-vdW-DF2": [5.7, 7.0, 7.8], "r²SCAN+rVV10": [4.5, 5.9, 7.0], "optB88-vdW": [5.3, 6.6, 7.5], "RPBE": [6.8, 7.9, 8.6], "range": [2.3, 2.0, 1.6], "range_without_RPBE": [1.2, 1.1, 0.8]}}, "from_the_gas": {"about": "Of an ideal gas that is trapped at every collision, and then either leaves or takes this step, on 15 sites a nm². It assumes a free way to where the path begins, which may be a ready hole in the layer, so the real chance may be orders of magnitude lower.", "collisions_per_site_and_s_at_10_Pa": [14000.0, 13000.0, 12000.0], "log10_chance_per_collision_if_the_way_in_is_free": {"rev-vdW-DF2": [0.0, -0.2, -0.4], "r²SCAN+rVV10": [0.0, 0.0, -0.1], "optB88-vdW": [0.0, -0.2, -0.4], "RPBE": [-7.1, -6.4, -5.8], "range": [7.1, 6.4, 5.7], "range_without_RPBE": [0.0, 0.2, 0.3]}}}, "in_rev-vdW-DF2": {"apart": {"H2O2*": "O to 1 Ir", "H*": "H to 1 Ir", "OOH*": "O to 1 Ir"}, "along_the_path": {"before": {"eV_against_the_top_on_the_structures_mesh": -0.42, "parting_O1–H2_Å": 0.99, "bonded": "O to 1 Ir"}, "top": {"eV_against_the_top_on_the_structures_mesh": 0.0, "parting_O1–H2_Å": 1.38, "bonded": "O to 1 Ir; H to 1 Ir"}, "after": {"eV_against_the_top_on_the_structures_mesh": -0.55, "parting_O1–H2_Å": 2.75, "bonded": "O to 1 Ir; H to 1 Ir"}}, "at_the_top": {"bonds_to_the_slab_Å": {"O1–Ir(s)": [2.13], "H2–Ir(s)": [1.8]}, "own_bonds_Å": {"O1–O3": 1.48, "O3–H4": 1.0}, "bader_charge_e": -0.29, "bader_charges_e": {"O1": -0.46, "H2": 0.23, "O3": -0.57, "H4": 0.51}, "work_function_eV": {"the_layer_alone": 4.04, "with_it": 4.29}, "wavenumbers_cm-1": "1044i 94 118 222 258 309 384 706 795 1094 1328 3161", "to_the_nearest_spectators_Å": ["O1–H(l) 2.72", "O3–H(l) 2.77", "H4–H(l) 3.21"], "structure_Å": "O1 0.00 0.00 1.93; H2 -0.69 -1.06 1.39; O3 -0.87 0.91 2.69; H4 -1.40 1.33 1.95; Ir(s) 0.18 0.47 -0.14; Ir(s) -1.18 -1.90 -0.13; H(l) 2.19 1.54 2.38; H(l) -3.15 -0.65 2.41; H(l) -3.24 3.92 2.41"}}, "notes": ["Some of the clean face's values are from a cell of another width.", "In RPBE the reactant lies above the free molecule at this structure, so barriers and rates from that state mean little there."], "doubts": ["The barrier to getting through the layer from the gas has no estimate here, and may be what limits this step.", "Some of these results are doubtful; see the notes after them."], "notes_on_the_results": {"doubts": ["In rev-vdW-DF2 2 of 4 starts of OOH* didn't stay as they were. The lowest of those became OH* + O*, 1.67 eV below the given state, which may be short-lived."]}, "run_times": ["a search for a fragment's layers with the learned potential PET-MAD (230 atoms): 4,885 s on 16 vCPUs (AMD EPYC).", "anneals by molecular dynamics, and relaxations with a learned potential, and not DFT (180 atoms): 146 s on one shared H100.", "relaxations with a learned potential, and not DFT (180 atoms): 1 s on one shared H100.", "rev-vdW-DF2 relaxation of a slab in our DFT code, 4 runs (180 atoms): 257 to 403 s each on 16 vCPUs (AMD EPYC, Intel Xeon).", "a run of our DFT code that needed more memory, 3 runs (180 to 184 atoms): 338 to 810 s each on 16 vCPUs (AMD EPYC, Intel Xeon).", "rev-vdW-DF2 single point on a slab in our DFT code, with a search for lower electronic states, 3 runs (180 to 184 atoms): 884 to 957 s each on 32 vCPUs (AMD EPYC, Intel Xeon).", "a search for a fragment's poses with the learned potential PET-MAD (154 atoms): 381 s on 16 vCPUs (AMD EPYC).", "a search for a step's saddles with the learned potential PET-MAD, 2 runs (154 to 184 atoms): 1,312 to 3,371 s each on 16 vCPUs (Intel Xeon).", "a search for a fragment's poses among spectators with the learned potential PET-MAD (184 atoms): 798 s on 16 vCPUs (AMD EPYC).", "rev-vdW-DF2 search for a saddle and its ends in our DFT code, with the learned potential PET-MAD choosing the steps (184 atoms): 2,123 s on 16 vCPUs (AMD EPYC).", "r²SCAN+rVV10 single point on a slab in our DFT code, with a search for lower electronic states, 2 runs (180 to 184 atoms): 632 to 1,218 s each on 16 vCPUs (AMD EPYC, Intel Xeon).", "optB88-vdW single point on a slab in our DFT code, with a search for lower electronic states, 2 runs (180 to 184 atoms): 249 to 444 s each on 16 vCPUs (AMD EPYC, Intel Xeon).", "RPBE single point on a slab in our DFT code, with a search for lower electronic states, 2 runs (180 to 184 atoms): 219 to 559 s each on 16 vCPUs (AMD EPYC, Intel Xeon).", "rev-vdW-DF2 single point on a slab in our DFT code, with a search for lower electronic states (180 atoms): 213 s on 16 vCPUs (Intel Xeon).", "rev-vdW-DF2 force constants of an adsorbate by finite differences in our DFT code (184 atoms): 1,228 s on 16 vCPUs (AMD EPYC)."]}